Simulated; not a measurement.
{"formula": "C10H8Br2CuN2", "space_group": "C2/c", "property": "refractive index and optical absorption", "method": {"name": "r²SCAN+rVV10 by independent particles, moved to HSE06's gap, without excitons, local fields, phonons or spin–orbit coupling", "program": "dft", "known_error": "We have no test on magnets, and in our tests on 54 other crystals with direct gaps over 1.2 eV, it missed the refractive index measured below the gap by 3% on average."}, "notes": ["In a magnet one shift for all transitions is crude, and those within an ion's own shell, which colour many such crystals, are missing. Local fields, which are strong in a molecule or a molecular ion, would lower the index most along its bonds, and can halve the birefringence.", "The onsets share the error of HSE06's gap. In our tests on 44 magnetic insulators of 3d metals, HSE06 missed the measured gap, mostly an edge of absorption, by 0.7 eV on average, and was usually too wide.", "Coordinates of k are in the reciprocal axes of the conventional cell.", "The remaining notes are on the crystal's structure and ground state.", "r²SCAN binds monovalent Cu in halides too weakly against divalent Cu and the metal, by 0.3 to 0.5 eV for each Cu atom in our tests against measurement. So it makes the real CuCl, CuBr and CuI unstable, and halides with less Cu too stable.", "Without a U, the gap in r²SCAN+rVV10 of a compound with moments on an open d shell can be several times too narrow.", "r²SCAN+rVV10 can choose the wrong magnetic order, or give one to a crystal that really has none."], "caution": "The crystal's structure or ground state is in some doubt; see the notes after the results.", "values": {"refractive_index_at_long_wavelengths": 1.9, "electronic_permittivity": 3.63, "refractive_index_at_589_nm": 1.97, "refractive_index_at_589_nm_by_polarisation": {"at 30° from c": 1.66, "along b": 2.04, "at 49° from a": 2.18}, "birefringence_at_long_wavelengths": 0.456, "birefringence_at_589_nm": 0.521, "abbe_number": 16, "onset_of_direct_absorption_at_1_per_μm_eV": 3.06, "onset_above_band_gap_eV": 0.19, "onset_of_direct_absorption_at_10_per_μm_eV": 4.34, "direct_absorption_at_589_nm_per_μm": 0, "efficiency_of_an_ideal_solar_cell_0.5_μm_thick_by_direct_absorption_percent": 3.1}, "structure": {"cell": {"a": 16.248, "b": 9.267, "c": 7.33, "beta": 109.12}, "sites": [["N", "8f", 0.0736, 0.2414, 0.3945], ["H", "8f", 0.06, 0.3963, 0.8512], ["H", "8f", 0.1699, 0.1247, 0.5888], ["H", "8f", 0.2005, 0.4137, 0.1137], ["H", "8f", 0.257, 0.3422, 0.7422], ["Cu", "4e", 0, 0.0754, 0.25], ["C", "8f", 0.0415, 0.3728, 0.3288], ["C", "8f", 0.0857, 0.4987, 0.4062], ["C", "8f", 0.1484, 0.2329, 0.5406], ["C", "8f", 0.1645, 0.489, 0.5546], ["C", "8f", 0.1962, 0.354, 0.6244], ["Br", "8f", 0.0948, 0.1093, 0.9435]], "relaxed_in": "r²SCAN+rVV10", "starting_structure": "a measured one from the Crystallography Open Database"}, "ground_state": {"method": "r²SCAN+rVV10", "program": "dft", "energy_above_hull_meV_per_atom": 244, "magnetic_order": "ferromagnetic", "kind_of_order_is_decided_in_this_method": false}, "notes_on_the_results": {"notes": ["Every transition is moved up by 1.44 eV, which makes the least direct gap 2.90 eV, as in HSE06. That is also its band gap, to within 0.02 eV.", "The transition across r²SCAN+rVV10's least direct gap, at a point near k = (0, 0.42, 0), is forbidden or nearly so: its Kane energy 2|p|²/m is under 0.01 eV. The first transition at that point whose mean Kane energy is 1 eV or more lies 1.41 eV higher.", "Some polarisation reaches 1 per μm at 3.03 eV, and at 3.76 eV all of them do, a spread of 0.73 eV. The first polarisation lies along b and the last along b, 0° apart. In between, the strongest absorption falls back to 0.08 per μm, at 3.20 eV.", "Up to 10 eV, the mean ε₂, smoothed by 0.1 eV, has peaks of 0.44 at 3.4 eV, 5.2 at 4.9 eV and 2.9 at 6.9 eV.", "Sunlight (AM1.5G) offers 2.6 mA/cm² above the band gap of 2.88 eV, of which a film 500 nm thick on a mirror, with no reflection at its front, absorbs 1.3. With only the radiative loss of a perfect absorber with that gap, a film's efficiency would be 3.1%.", "The remaining notes are on the crystal's structure and ground state.", "The magnetic order is undecided, since the lowest states are too close to rank with confidence.", "The gap depends on the order: in r²SCAN+rVV10 and on the same k-points, another state, with opposed spins and no net moment, has a gap that is 0.11 eV wider."]}, "run_times": {"this_property": ["HSE06 single point with band energies (46 atoms, 24 k-points, bands at 6 k-points, spin-polarised): 3.3 min on 16 vCPUs (Intel Xeon).", "r²SCAN+rVV10 single point with independent-particle optics (46 atoms, 80 k-points, 212 bands, k·p interpolation between the k-points, spin-polarised): 1.8 min on 16 vCPUs (AMD EPYC).", "r²SCAN+rVV10 single point with independent-particle optics (46 atoms, 80 k-points, 1 k-point for the optics, 57 empty bands, spin-polarised): 64 s on 16 vCPUs (AMD EPYC).", "Together these used 99 vCPU-minutes."]}}